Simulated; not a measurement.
{"formula": "CuMg2GaS4", "space_group": "I-42m", "property": "point defect", "of": {"defect": "Mg on Ga's site"}, "method": {"name": "r²SCAN supercell at one k-point, searched from several starting structures in PBEsol, corrected for its size, and set against HSE06's band edges", "program": "VASP 6.6.1, with our DFT code for the band edges and the permittivity, and pydefect 0.10.1 for the correction", "known_error": "This sort of defect wasn't checked systematically, but donors' levels deeper than 0.1 eV were 0.4 eV from measured ones on average, and anion vacancies' 0.6 eV, and localised holes were up to 0.8 eV too deep; formation energies were 0.5 eV off for Schottky and Frenkel pairs, nearly all in halides, and a like calculation of neutral oxygen vacancies was 0.8 eV off."}, "notes": ["Charges from +1 to −1 were calculated, in a supercell of 48 atoms whose images lie 10.3 Å apart. There, at one mean-value k-point, away from Γ, VASP relaxed eight defect structures with PBEsol, and then, with r²SCAN, the best at each charge that the defect held. A relaxation stops, often at its first step in the second functional, once it is predicted to gain under 4 meV more in the first or 8 meV in the second, and that gain is counted. One that runs out of steps may have up to 50 meV left. The size correction (after Kumagai and Oba) uses a static permittivity of 7.5 to 7.7 by axis.", "The remaining notes are on the crystal's structure and ground state.", "r²SCAN puts Cu's and Ag's filled d levels too high, so such a compound's gap is typically 0.6 to 1.1 eV too narrow, and can close."], "caution": "Some of these results are doubtful; see the notes after them.", "structure": {"cell": {"a": 5.494, "c": 10.919}, "sites": [["Cu", "2a", 0, 0, 0], ["Mg", "4d", 0, 0.5, 0.25], ["Ga", "2b", 0, 0, 0.5], ["S", "8i", 0.2464, 0.2464, 0.384]], "relaxed_in": "r²SCAN", "starting_structure": "a calculated one, made by putting other elements into a structure from the Materials Project or the Crystallography Open Database and relaxing it with the learned potential PET-OMat"}, "values": {"host_band_gap_eV": 2.96, "stable_charges": [0, -1], "further_charges_may_be_stable": true, "transition_levels": [{"charges": "0/-1", "above_valence_band_eV": 0.68, "below_conduction_band_eV": 2.27, "kind": "hole localised at the defect"}], "formation_energy_with_fermi_level_at_valence_band_top_eV": {"0": 1.01, "-1": 1.69}, "formation_energy_with_fermi_level_in_mid_gap_eV": 0.21, "growth_for_these_energies": {"favours_the_defect": "most", "chemical_potentials_from_elements_at_0_K_eV": {"Mg": -2.71, "Ga": -1.55}, "in_equilibrium_with": ["the phases into which the crystal would decompose, in its place", "solid MgS from the Materials Project", "solid CuGaS₂ from the Materials Project", "solid Cu₂GaS₃ from Alexandria"]}, "opposite_growth": {"chemical_potentials_from_elements_at_0_K_eV": {"Mg": -2.24, "Ga": -0.44}, "in_equilibrium_with": ["the phases into which the crystal would decompose, in its place", "solid MgS from the Materials Project", "solid GaS from the Materials Project"], "adds_to_formation_energy_eV": 0.64}, "unpaired_electrons": {"0": 1, "-1": 0}, "capture_of_a_carrier": {"charge_before": 0, "captures": "electron", "zero_phonon_line_eV": 2.27, "relaxation_energy_eV": 0.16, "mean_phonon_energy_meV": null, "huang_rhys_factor": null, "classical_barrier_to_nonradiative_capture_eV": null, "emission_peak_if_radiative_eV": 2.12, "emission_width_at_300_K_eV": 0.21}}, "ground_state": {"method": "r²SCAN", "program": "our DFT code", "energy_above_hull_meV_per_atom": 38, "magnetic_order": "none"}, "notes_on_the_results": {"notes": ["Aligned by the mean electrostatic potential, HSE06's valence-band top lies 0.77 eV below r²SCAN's, and its conduction-band bottom 0.13 eV above r²SCAN's, whose gap is 2.06 eV with the supercell's settings. Unless it is said below, a deep level stays put while those edges move, so its depth changes by that edge's shift.", "At the level (0/−1) the hole is localised on and around one Cu (one with 4 S neighbours). Its energy is taken from the orbital that it empties, in the distorted cell with that orbital filled, since r²SCAN would spread it out, and moves with the valence-band top from r²SCAN to HSE06. It isn't known whether the defect can turn positive, since no starting structure put a second hole into the first one's distortion.", "At a charge of −1, it has 4 S at 2.41 Å, where Ga had 4 S at 2.30 Å. At a charge of 0 the defect has the localised hole. 39% of its orbital is on one Cu, with 35% on another Cu, 6.7 Å away. The first Cu's 4 bonds to S, of 2.31 to 2.35 Å, change by between −0.02 and +0.02 Å.", "These energies put the crystal 38 meV per atom above its competing phases of other formulas, so it is taken as level with them, which narrows the chemical potentials' range or fixes them.", "At a charge of 0 the defect can capture an electron from the conduction-band bottom, which frees 2.27 eV. The atoms then move, by 0.8 amu^½ Å in mass-weighted distance, and give 0.16 eV to phonons, so the emission peaks at 2.12 eV. Of that relaxation, 0.09 eV is the correction for the cell's size, mostly for the ions' polarisation beyond it. The motion and its forces are only those within the cell. They relax too little within the cell for the phonons' energy to be told from noise, but by a classical estimate the band is 0.21 eV wide at half its height at 300 K. As it came, that energy is 37 meV, for a Huang–Rhys factor of 4.3, which is only for information. The two states' parabolas cross 7.1 eV up, which is the classical barrier to capture without light. Any error in HSE06's gap passes into these energies. With so little relaxation the barrier can't be told from noise either. In our tests in GaN, this method's emission peaks were 0.15 to 0.9 eV too low.", "With the Fermi level less than 1.27 eV below the conduction-band bottom its energy is below zero, so it would form until it had pushed the Fermi level back.", "Only the nearest neighbours are listed, so longer bonds may be left out. HSE06 often makes so wide a gap too narrow, by a few tenths of an eV or, in the widest, by over 2 eV, so levels may lie further from one edge or both than is given, and one just inside the true gap may be missed. The edges' error also passes into the formation energies of charged states, and of those with a shallow or localised carrier."]}, "run_times": {"this_property": ["Our DFT code, r²SCAN single point (8 atoms, 75 k-points): 9 s on 4 vCPUs (Intel Xeon Platinum 8124M).", "Our DFT code, HSE06 single point with band energies (8 atoms, 75 k-points, bands at 2 k-points): 36 s on 16 vCPUs (AMD EPYC).", "Our DFT code, r²SCAN single point with band energies (8 atoms, 147 k-points, bands at 4 k-points): 6 s on 4 vCPUs (Intel Xeon 6975P-C).", "Our DFT code, r²SCAN DFPT Γ-point phonons, permittivity and Born charges with their ground state (8 atoms, 5×5×5 k-mesh, further k-points of its own for the field's response): 28 s on 16 vCPUs (AMD EPYC).", "pydefect, finite-size charge corrections, 15 runs: 2 to 3 s each on 4 vCPUs (AMD EPYC), summing to 37 s.", "Its runs, timed or not, include those on the perfect crystal, and any on an element, but not those behind its hull of competing phases."]}}